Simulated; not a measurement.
{"formula": "Ni3Pt2Zn4", "space_group": "C2/m", "property": "Bader charges", "method": {"name": "r²SCAN, with Bader's analysis of the density", "program": "our DFT code", "known_error": "In our tests on over 100 crystals, our DFT code's and VASP's mean charges of an element differed by 0.01 e in the median, and by about 0.3 e at most, in perchlorates, where our DFT code's match a calculation with all the electrons."}, "notes": ["Sites are numbered by element in the order of the structure's list, and are given only where an element's atoms differ by 0.05 e or more.", "A Bader charge is not an oxidation state: in a salt it's usually smaller, and in an alloy it also counts how the atoms share the space.", "Our own script averages the atoms' charges, and gives any maximum of the density on a bond between two like atoms of a non-metal or metalloid to those atoms.", "Electrons between the atoms, as in an electride, count as an atom's unless the density has a maximum there.", "The values leave out spin–orbit coupling."], "structure": {"cell": {"a": 8.058, "b": 3.791, "c": 7.801, "beta": 106.24}, "sites": [["Ni", "2a", 0, 0, 0], ["Ni", "4i", 0.338, 0, 0.4459], ["Pt", "4i", 0.3266, 0, 0.775], ["Zn", "4i", 0.0123, 0, 0.3421], ["Zn", "4i", 0.3374, 0, 0.1121]], "relaxed_in": "r²SCAN", "starting_structure": "a calculated one from the Alexandria database"}, "values": {"mean_charges_e": {"Ni": 0.01, "Pt": -0.92, "Zn": 0.45}, "charges_of_unlike_sites_e": {"Zn1": 0.41, "Zn2": 0.48}, "mean_basin_volumes_Å3": {"Ni": 11.5, "Pt": 18.5, "Zn": 10.7}}, "ground_state": {"method": "r²SCAN", "program": "our DFT code", "energy_above_hull_meV_per_atom": 60, "magnetic_order": "none"}, "run_times": {"this_property": ["Our DFT code, r²SCAN single point with Bader charges (9 atoms, 768 k-points): 19 s on 16 vCPUs (AMD EPYC)."]}}